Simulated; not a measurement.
{"material": "amorphous SiO₂/largely crystalline HfO₂ with an oxide layer of 75% Sn and 25% W", "family": "dipole layers between amorphous silica and largely crystalline hafnia", "design": {"dopant": "Sn", "codopant": "W", "share": 25}, "added_cations_1e14_per_cm2": {"Sn": 5.44, "W": 1.81}, "method": "Learned potentials made this structure. NEP89 quenched the two films, and PET-MAD relaxed them, and then, with every mass set to 25 u, melted the middle of the stack at 5000 K, held it at 3200 K for 4.5 ps, cooled it to 1400 K in 9 ps and then to 100 K, and relaxed it. r²SCAN at 500 eV (PAW, Γ point, dipole correction) then relaxed it for up to 12 steps, towards 0.12 eV/Å. Atoms tagged 0 stayed where the potentials put them, and those tagged 2 moved as one body. The undoped stacks' and crystalline oxides' values were calculated beforehand in the DFT code, with the same PAW files. A threshold shift is the vacuum step of a blank, which is the same stack with a layer of HfO₂, less this stack's.", "check_against_measurements": "This method missed its check: for six elements, differences between mean shifts were 0.32 V off, where 0.25 was allowed and predicting no change gives 0.44. That supports a large change's direction, and not its size. The other quantities are unchecked. No measured shift was compared for Sn. No measured shift was compared for W.", "limits": "There is no silicon channel, gate metal or fixed charge, and the layer was put at the interface by hand. The potentials have no explicit long-range electrostatics. PET-MAD's energies favour large dipoles more than r²SCAN's do, so it probably exaggerates differences between layers. The slab's free faces can set its gap. The melt's height is fixed by an assumed volume for each oxide, which the added thickness mostly repeats.", "note": "This is one small glass. Its step scatters from glass to glass by 0.6 to 1.2 V, depending on the layer, so only the mean of many is a prediction. A state's shares are as the DFT code divides it among the atoms, and another division would give other shares.", "zero_of_the_shifts": "The blank only adds HfO₂ to HfO₂, which should shift nothing, yet its vacuum step lies 0.26 ± 0.05 V from that of the stack with no layer, for an unknown cause. So the zero of these shifts is unsure by about that much, and those from the blank were mostly more negative than the measured ones. This layer's mean shift is negative from the blank and positive from the stack with no layer, so the calculation doesn't show which way it moves a threshold.", "threshold_shift_of_all_cells_V": {"mean": -0.111, "standard_error": 0.076, "cells": 116, "mean_from_the_stack_with_no_layer": 0.153}, "r2SCAN": {"vacuum_step_hafnia_less_silica_eV": -1.265, "slab_gap_eV": 2.444, "highest_filled_state_shares": {"O": 0.94, "Si": 0.0, "Hf": 0.05, "Sn": 0.0, "W": 0.0}, "lowest_empty_state_shares": {"O": 0.47, "Si": 0.02, "Hf": 0.04, "Sn": 0.19, "W": 0.29}, "threshold_shift_V": -0.031, "largest_force_left_eV_per_angstrom": 0.118, "dopants": {"Sn": {"effective_coordination_number": 5.36, "oxygen_bond_angstrom": 2.048, "share_of_its_oxygens_on_Si": 0.22, "share_of_its_oxygens_on_Hf": 0.56}, "W": {"effective_coordination_number": 4.88, "oxygen_bond_angstrom": 1.873, "share_of_its_oxygens_on_Si": 0.18, "share_of_its_oxygens_on_Hf": 0.27}}, "Si_O_Si_bridges": 44, "oxygens_on_one_Si": 10, "O_O_bonds": 0}, "structure_from_the_learned_potentials": {"cell_angstrom": [10.5, 10.5, 30.0], "elements": "O O Si O O O O Si O O O Si O O O Si O Si Si O O O O O O O Si O Si Si O O O Si O O Si O Si O Si O O O O Si O O Si O Si O O O O Si O O Si O O Si Si O O Si Si O Si Si O O O O Hf O O O O O O O O O Hf Hf O Hf Hf O O Hf O Hf O O O Hf O Hf Hf O O O O O O Hf Hf O O O Hf Hf O O Hf O Hf O O Hf O O O Hf O O O O Hf Hf O Hf O O O Hf O O O O Hf Hf O Sn O O O O O O O O Sn Sn W O O O O W Sn O O Sn O Sn O O", "tags": "10001001100001100100101100100110101011111001100111110011100001001111001122121112221222121112211211212121222122111212121122221221111222112111212111111111111111111111111111", "positions_angstrom": [[6.511, 9.254, 10.024], [10.329, 9.98, 5.636], [3.38, 1.358, 6.339], [6.757, 5.049, 8.533], [0.874, 9.338, 10.035], [6.169, 8.656, 5.836], [4.841, 9.188, 8.018], [1.008, 8.089, 11.046], [6.956, 4.956, 16.49], [3.032, 5.545, 5.411], [8.821, 7.913, 5.712], [7.364, 7.682, 6.379], [7.902, 3.769, 6.564], [7.855, 7.09, 10.527], [2.844, 2.246, 10.443], [0.332, 0.782, 6.454], [10.494, 8.426, 7.744], [4.044, 2.1, 9.381], [10.331, 9.633, 8.834], [9.469, 2.91, 8.56], [9.099, 4.736, 10.586], [4.723, 3.605, 9.16], [4.623, 6.225, 9.569], [4.888, 0.763, 9.863], [10.488, 4.592, 6.856], [1.016, 7.548, 5.445], [10.112, 3.713, 9.858], [3.54, 8.05, 6.073], [9.413, 3.357, 7.0], [3.782, 7.11, 10.627], [6.093, 6.252, 14.199], [0.295, 0.471, 8.058], [0.284, 2.694, 10.931], [10.304, 8.426, 6.114], [2.182, 7.085, 10.523], [1.853, 0.997, 6.019], [3.403, 4.261, 15.728], [8.695, 5.921, 12.921], [1.608, 1.717, 14.496], [3.742, 4.751, 14.014], [1.787, 2.702, 11.567], [9.912, 2.078, 6.132], [6.963, 6.157, 6.076], [6.152, 4.679, 11.138], [0.853, 4.63, 9.317], [3.625, 4.202, 6.177], [1.872, 6.428, 7.576], [10.26, 7.101, 11.139], [7.712, 8.346, 9.498], [4.128, 8.69, 10.532], [5.58, 4.89, 9.642], [1.968, 3.248, 15.076], [3.558, 1.579, 7.946], [3.666, 2.724, 5.488], [5.233, 2.533, 13.186], [5.04, 9.664, 9.571], [2.547, 0.634, 15.237], [4.324, 0.111, 5.872], [2.386, 6.914, 6.093], [5.187, 4.408, 6.545], [7.48, 7.823, 7.979], [8.954, 6.177, 11.351], [4.714, 9.126, 6.417], [2.556, 3.998, 7.401], [4.442, 5.666, 16.256], [1.695, 7.978, 13.851], [2.779, 5.416, 12.839], [1.884, 1.783, 12.883], [6.7, 4.818, 6.922], [1.29, 4.928, 7.812], [3.183, 8.452, 14.299], [8.88, 9.478, 9.479], [6.383, 5.792, 24.525], [1.133, 8.546, 22.764], [5.861, 8.567, 19.2], [1.125, 5.818, 22.573], [8.779, 0.26, 17.308], [1.045, 10.382, 19.008], [1.288, 8.759, 12.498], [4.637, 8.548, 22.752], [4.636, 0.573, 22.567], [6.384, 0.542, 24.52], [1.194, 4.013, 18.987], [2.881, 5.794, 24.519], [9.886, 9.666, 23.062], [8.131, 1.829, 24.157], [2.712, 1.94, 20.104], [8.132, 7.078, 24.154], [0.745, 1.863, 19.4], [6.406, 1.804, 20.753], [4.456, 9.966, 18.702], [4.633, 1.831, 24.151], [4.632, 3.297, 22.762], [4.73, 0.79, 20.381], [9.435, 6.338, 19.701], [9.883, 8.231, 24.589], [2.057, 5.532, 16.052], [9.529, 9.907, 18.897], [6.381, 8.233, 24.576], [5.012, 5.802, 20.517], [4.633, 7.083, 24.146], [0.193, 2.201, 17.489], [6.381, 2.983, 24.586], [7.799, 3.538, 18.746], [1.129, 3.294, 22.761], [9.88, 5.789, 24.525], [8.139, 8.543, 22.764], [3.72, 9.648, 15.73], [9.878, 4.413, 23.054], [9.88, 2.981, 24.582], [6.476, 7.18, 20.683], [9.907, 4.151, 20.979], [1.192, 7.26, 16.868], [2.88, 4.414, 23.054], [9.701, 9.077, 20.904], [2.886, 8.232, 24.575], [2.649, 8.884, 19.293], [9.886, 0.54, 24.533], [0.766, 4.025, 16.786], [2.982, 4.849, 20.744], [2.88, 2.982, 24.581], [2.886, 9.665, 23.05], [8.139, 0.567, 22.576], [4.634, 5.818, 22.569], [1.566, 7.084, 19.178], [1.131, 1.829, 24.153], [2.887, 0.541, 24.518], [4.921, 4.808, 18.753], [7.095, 2.254, 16.375], [7.972, 8.549, 19.105], [7.986, 2.874, 20.539], [6.383, 4.414, 23.056], [8.129, 3.29, 22.762], [1.13, 7.08, 24.153], [1.681, 6.397, 13.405], [9.433, 1.362, 19.979], [8.13, 5.817, 22.572], [0.827, 5.508, 20.293], [6.464, 4.479, 21.015], [3.091, 9.826, 20.943], [1.128, 0.571, 22.572], [10.102, 8.298, 17.679], [6.39, 9.666, 23.051], [8.423, 7.529, 20.902], [8.092, 6.939, 15.735], [8.646, 6.881, 17.752], [4.886, 2.204, 18.674], [6.084, 9.74, 20.799], [0.074, 1.318, 14.737], [2.868, 3.596, 17.207], [5.225, 0.433, 15.118], [9.575, 3.743, 15.545], [10.242, 5.735, 17.201], [4.198, 7.483, 19.587], [8.37, 5.158, 14.757], [5.635, 4.582, 13.014], [5.934, 6.61, 16.007], [3.995, 6.243, 12.059], [7.714, 1.218, 14.318], [5.356, 8.33, 16.149], [0.725, 8.052, 15.12], [6.103, 1.928, 14.693], [9.073, 1.654, 15.957], [6.592, 6.968, 17.881], [7.159, 3.786, 13.991], [3.386, 3.536, 19.115], [2.16, 4.248, 11.958], [6.146, 3.475, 17.662], [4.864, 3.237, 15.772], [2.638, 8.682, 17.187]]}, "structure_after_r2SCAN": {"cell_angstrom": [10.5, 10.5, 30.0], "elements": "O O Si O O O O Si O O O Si O O O Si O Si Si O O O O O O O Si O Si Si O O O Si O O Si O Si O Si O O O O Si O O Si O Si O O O O Si O O Si O O Si Si O O Si Si O Si Si O O O O Hf O O O O O O O O O Hf Hf O Hf Hf O O Hf O Hf O O O Hf O Hf Hf O O O O O O Hf Hf O O O Hf Hf O O Hf O Hf O O Hf O O O Hf O O O O Hf Hf O Hf O O O Hf O O O O Hf Hf O Sn O O O O O O O O Sn Sn W O O O O W Sn O O Sn O Sn O O", "tags": "10001001100001100100101100100110101011111001100111110011100001001111001122121112221222121112211211212121222122111212121122221221111222112111212111111111111111111111111111", "positions_angstrom": [[6.519, 9.29, 10.006], [10.329, 9.98, 5.636], [3.38, 1.358, 6.339], [6.757, 5.049, 8.533], [0.928, 9.378, 9.976], [6.169, 8.656, 5.836], [4.841, 9.188, 8.018], [1.033, 8.112, 10.955], [6.992, 5.144, 16.316], [3.032, 5.545, 5.411], [8.821, 7.913, 5.712], [7.364, 7.682, 6.379], [7.902, 3.769, 6.564], [7.838, 7.12, 10.511], [2.812, 2.262, 10.38], [0.332, 0.782, 6.454], [10.494, 8.426, 7.744], [4.045, 2.11, 9.369], [10.331, 9.633, 8.834], [9.469, 2.91, 8.56], [9.089, 4.767, 10.556], [4.723, 3.605, 9.16], [4.608, 6.244, 9.48], [4.896, 0.787, 9.859], [10.488, 4.592, 6.856], [1.016, 7.548, 5.445], [10.1, 3.729, 9.849], [3.54, 8.05, 6.073], [9.413, 3.357, 7.0], [3.789, 7.144, 10.539], [6.128, 6.459, 14.069], [0.295, 0.471, 8.058], [0.273, 2.73, 10.938], [10.304, 8.426, 6.114], [2.195, 7.101, 10.43], [1.853, 0.997, 6.019], [3.45, 4.431, 15.618], [8.794, 6.041, 12.866], [1.642, 1.862, 14.426], [3.757, 4.884, 13.933], [1.796, 2.757, 11.512], [9.912, 2.078, 6.132], [6.963, 6.157, 6.076], [6.162, 4.778, 11.094], [0.85, 4.633, 9.312], [3.625, 4.202, 6.177], [1.872, 6.428, 7.576], [10.276, 7.136, 10.988], [7.711, 8.371, 9.485], [4.137, 8.718, 10.508], [5.564, 4.912, 9.609], [1.988, 3.408, 14.968], [3.558, 1.579, 7.946], [3.666, 2.724, 5.488], [5.252, 2.714, 13.064], [5.048, 9.694, 9.557], [2.568, 0.793, 15.196], [4.324, 0.111, 5.872], [2.386, 6.914, 6.093], [5.187, 4.408, 6.545], [7.48, 7.823, 7.979], [8.979, 6.229, 11.282], [4.714, 9.126, 6.417], [2.556, 3.998, 7.401], [4.504, 5.866, 16.121], [1.731, 8.058, 13.743], [2.779, 5.488, 12.743], [1.958, 1.863, 12.829], [6.7, 4.818, 6.922], [1.29, 4.928, 7.812], [3.22, 8.553, 14.17], [8.89, 9.486, 9.489], [6.455, 6.131, 24.316], [1.205, 8.885, 22.555], [5.924, 8.854, 18.956], [1.197, 6.157, 22.364], [8.792, 0.464, 17.142], [1.122, 10.65, 18.842], [1.305, 8.807, 12.388], [4.709, 8.887, 22.543], [4.708, 0.912, 22.358], [6.456, 0.881, 24.311], [1.269, 4.275, 18.823], [2.953, 6.132, 24.31], [9.958, 10.005, 22.853], [8.204, 2.168, 23.948], [2.791, 2.22, 19.979], [8.204, 7.417, 23.945], [0.828, 2.12, 19.275], [6.464, 2.115, 20.579], [4.501, 10.244, 18.486], [4.705, 2.17, 23.942], [4.704, 3.635, 22.553], [4.802, 1.07, 20.181], [9.503, 6.626, 19.544], [9.955, 8.57, 24.38], [2.119, 5.71, 15.944], [9.61, 10.18, 18.735], [6.453, 8.572, 24.367], [5.086, 6.1, 20.307], [4.705, 7.422, 23.937], [0.249, 2.413, 17.364], [6.453, 3.322, 24.377], [7.881, 3.776, 18.564], [1.201, 3.632, 22.552], [9.952, 6.128, 24.316], [8.211, 8.882, 22.555], [3.773, 9.803, 15.555], [9.95, 4.752, 22.845], [9.952, 3.32, 24.373], [6.52, 7.496, 20.482], [9.978, 4.427, 20.778], [1.273, 7.454, 16.751], [2.952, 4.753, 22.845], [9.758, 9.367, 20.708], [2.958, 8.571, 24.366], [2.724, 9.164, 19.103], [9.958, 0.879, 24.324], [0.802, 4.227, 16.655], [3.048, 5.144, 20.567], [2.952, 3.321, 24.372], [2.958, 10.004, 22.841], [8.211, 0.906, 22.367], [4.706, 6.157, 22.36], [1.64, 7.346, 19.012], [1.203, 2.168, 23.944], [2.96, 0.88, 24.309], [4.982, 5.045, 18.575], [7.136, 2.441, 16.236], [8.04, 8.823, 18.894], [8.06, 3.141, 20.371], [6.455, 4.753, 22.847], [8.202, 3.628, 22.553], [1.202, 7.419, 23.944], [1.684, 6.47, 13.306], [9.502, 1.623, 19.798], [8.202, 6.156, 22.363], [0.898, 5.781, 20.119], [6.551, 4.802, 20.806], [3.176, 10.112, 20.744], [1.2, 0.91, 22.363], [10.191, 8.544, 17.522], [6.462, 10.004, 22.842], [8.457, 7.82, 20.72], [8.135, 7.141, 15.602], [8.73, 7.152, 17.602], [4.939, 2.445, 18.512], [6.156, 10.034, 20.556], [0.099, 1.476, 14.616], [2.92, 3.757, 17.077], [5.269, 0.601, 14.946], [9.609, 3.918, 15.431], [10.279, 5.952, 17.049], [4.271, 7.761, 19.352], [8.393, 5.324, 14.677], [5.64, 4.764, 12.954], [5.993, 6.813, 15.885], [4.01, 6.305, 11.98], [7.755, 1.41, 14.181], [5.415, 8.536, 16.092], [0.753, 8.175, 14.995], [6.143, 2.108, 14.559], [9.111, 1.854, 15.82], [6.678, 7.138, 17.756], [7.19, 3.968, 13.876], [3.452, 3.798, 18.97], [2.192, 4.305, 11.87], [6.214, 3.686, 17.518], [4.915, 3.422, 15.643], [2.682, 8.898, 17.016]]}, "run_times": ["melt and quench of 2 cells with the learned potential PET-MAD, 64 runs (170 atoms): 2,104 to 5,144 s each on 4 vCPUs (AMD EPYC, Intel Xeon).", "r²SCAN relaxation, 128 runs (170 atoms): 124 to 938 s each on 16 vCPUs (AMD EPYC, Intel Xeon).", "HSE06 single point, 3 runs (170 atoms): 432 to 1,078 s each on 16 vCPUs (AMD EPYC, Intel Xeon)."]}